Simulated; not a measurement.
{"formula": "Nd4MgIr", "space_group": "F-43m", "property": "optical response and colour of a metal", "method": {"name": "r²SCAN", "program": "our DFT code", "known_error": "In our tests on 21 metals, its reflectance near 633 nm missed the measured one by 4 percentage points in the median, but by 19 to 28 in copper, TiN and AuAl₂, and in an earlier test by 38 in VN."}, "notes": ["The spectrum is that of independent particles, without local fields or spin–orbit coupling. The free electrons' damping isn't calculated, but taken as 0.1 eV. The transitions between bands are smeared by 0.1 eV, and their lifetimes, which would smooth peaks and dips, are left out.", "A reflectance is a flat surface's at normal incidence, and the colour is that of its mirror reflection in daylight. They and ε are means over polarisations. The film is free-standing and has that mean ε, and the sunlight is AM1.5G. The sphere is far smaller than the wavelength, and a value for a range is a mean over photon energy.", "The 4f electrons of Nd are held in the core, so every transition from or to them is missing.", "The lowest plasmon is taken as the first energy at which ε₁ rises through zero with an ε₂ under 2, or under 5 if that zero is sharp. The strongest peak of energy loss can lie far higher. Over 8 eV ε₁ often grazes zero, so the plasmon can be many eV wide, and another zero could have counted. Its energy hasn't been tested against measurement.", "The remaining notes are on the crystal's structure and ground state.", "Nd is calculated as trivalent, with its 4f electrons held in the core, so their moment and levels are left out. Its PAW file is pslibrary's, regenerated with an added f projector that was set by agreement with VASP.", "The ground state's values with spin–orbit coupling are our DFT code's without it, plus the changes that VASP finds in r²SCAN, since our DFT code can't add it with our PAW files that hold 4f electrons in the core."], "values": {"unscreened_plasma_energy_of_free_electrons_eV": 1.68, "lowest_plasmon_eV": 11.91, "interband_onset_eV": null, "reflectance_percent": {"450 nm": 54, "550 nm": 59, "633 nm": 57, "650 nm": 58}, "permittivity_at_633_nm": {"ε1": -3.0, "ε2": 21}, "interband_ε2": {"0.5 eV": 87, "0.75 eV": 67, "1 eV": 51, "1.25 eV": 31, "1.5 eV": 25, "2 eV": 21, "3 eV": 12, "5 eV": 4.5}, "plasmonic_quality_−ε1/ε2_at_633_nm": 0.14, "colour_CIELAB": {"L*": 81, "a*": -2, "b*": 3, "C*": 3}, "sunlight_absorbed_by_an_opaque_piece_percent": 39, "daylight_through_a_10_nm_film_percent": 22, "absorption_of_a_small_sphere_in_water_um2_per_um3": {"400 to 700 nm": 17, "700 to 1350 nm": 5.0}, "mean_interband_ε2_from_800_to_2500_nm": 50}, "structure": {"cell": {"a": 14.161}, "sites": [["Nd", "16e", 0.0958, 0.0958, 0.0958], ["Nd", "24f", 0.3113, 0, 0], ["Nd", "24g", 0.5615, 0.25, 0.25], ["Mg", "16e", 0.3284, 0.3284, 0.3284], ["Ir", "16e", 0.8913, 0.8913, 0.8913]], "relaxed_in": "r²SCAN", "starting_structure": "a calculated one from the Materials Project"}, "ground_state": {"method": "r²SCAN", "program": "our DFT code", "energy_above_hull_meV_per_atom": 0, "magnetic_order_without_4f_moments": "none"}, "notes_on_the_results": {"notes": ["With the transitions between bands, the lowest plasmon lies at 11.91 eV, where the mean ε₁ rises through zero and ε₂, with the free electrons' part, is 0.57.", "Up to 8 eV, the mean ε₂ of the transitions between bands has a local peak of 5.1 at 5.7 eV. It is already over 1 at 0.3 eV, the lowest energy that is looked at, so no onset is given. A clear window, in which it stays under 1 just above the plasmon, is looked for only where the plasmon lies under 5 eV.", "The absorption of a small sphere of it in water has no strong, clear peak between 0.5 and 5 eV, but rises to 120 μm² per μm³ by 5 eV. The sphere's plasmon needs ε₁ near −3.5 and a small ε₂."]}, "run_times": {"this_property": ["Our DFT code, r²SCAN single point with independent-particle optics (24 atoms, 5×5×5 k-mesh, 291 empty bands, k·p interpolation between the k-points): 18 min on 16 vCPUs (AMD EPYC)."]}}